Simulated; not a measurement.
{"formula": "KYGeS4", "space_group": "P2_1", "property": "spontaneous polarisation and its reversal", "method": {"name": "r²SCAN+rVV10, by the Berry phase along a path from a relaxed non-polar structure, at 0 K", "program": "The DFT code, with our own scripts for that structure, the path, the branch and the barrier", "known_error": "In our tests on 22 ferroelectric phases, the polarisation at 0 K was typically 28% from the one measured at finite temperature and usually too high, by half or more in all five with barriers under 5 meV per atom. At worst it was 6.6 times the measured one in SrBi₂Ta₂O₉ and 3.5 times in Sn₂P₂S₆, or 1.9 and 2.3 times other published values, which we took up only after seeing those misses. No measurement tests the barrier or the field."}, "notes": ["The polarisation is the change from the reference, a non-polar structure halfway to the reversed crystal, on the one branch that the Berry phase follows over 6 points of a path from there to the crystal, which are interpolated and not relaxed. It is the charge that this route carries, and one that moves other atoms, or turns whole molecules, can give another size or the opposite sign.", "The reference was relaxed with its symmetry held, and is given with its own axes, origin and order of sites.", "The shifts of the crystal's sites run from the reference to the crystal, and are measured from the mean of the S atoms.", "The reference is the top of the path. Another route could be easier.", "The ideal field comes from the path's steepest slope of the energy against the polarisation, with the whole crystal turning over at once. Real crystals switch at far lower fields, by moving the walls between domains, if they don't break down first.", "Of six far references that were found, DFT was given only the two that a learned potential, PET-OMat, chose after relaxing each itself. No value here is the potential's.", "The remaining notes are on the crystal's structure and ground state.", "The gap in r²SCAN+rVV10 is typically 20 to 30% too narrow, by our tests."], "caution": "Some of these results are doubtful; see the notes after them.", "structure": {"cell": {"a": 6.462, "b": 6.639, "c": 8.515, "beta": 107.81}, "sites": [["K", "2a", 0.2393, 0, 0.4375], ["Y", "2a", 0.2698, 0.0158, 0.9476], ["Ge", "2a", 0.2782, 0.4812, 0.1777], ["S", "2a", 0.0667, 0.4173, 0.9247], ["S", "2a", 0.0764, 0.4787, 0.3411], ["S", "2a", 0.4717, 0.7417, 0.7773], ["S", "2a", 0.4859, 0.752, 0.2057]], "relaxed_in": "r²SCAN+rVV10", "starting_structure": "a calculated one from the Materials Project"}, "values": {"spontaneous_polarisation_μC_per_cm2": 11.3, "switching_barrier_upper_bound_meV_per_atom": 11.0, "polar_well_depth_upper_bound_meV_per_atom": 11.0, "ideal_switching_field_upper_bound_MV_per_cm": 9.7, "its_components_along_the_axes_μC_per_cm2": {"b": 11.3}, "quanta_between_branches_μC_per_cm2": {"b": 30.6}, "shifts_along_the_polarisation_Å": {"K": 0.18, "Y": 0.29, "Ge": 0.06, "S1": -0.37, "S2": 0.04, "S3": 0.17, "S4": 0.15}, "reference_band_gap_eV": 2.46, "reference_energy_above_the_crystal_meV_per_atom": 11.0, "reference_structure": {"space_group": "P2_1/m", "cell": {"a": 6.444, "b": 6.605, "c": 8.536, "beta": 107.8}, "sites": [["K", "2e", 0.2439, 0.25, 0.4398], ["Y", "2e", 0.2722, 0.25, 0.9463], ["Ge", "2e", 0.7253, 0.25, 0.8234], ["S", "2e", 0.9249, 0.25, 0.6587], ["S", "2e", 0.9346, 0.25, 0.0807], ["S", "4f", 0.4937, 0.5063, 0.786]]}}, "ground_state": {"method": "r²SCAN+rVV10", "program": "dft", "energy_above_hull_meV_per_atom": 0, "magnetic_order": "none"}, "notes_on_the_results": {"notes": ["The path has a gap at every point that was calculated.", "The search went on to far references, which take a large shear, or a shift of over 1.2 Å for some atom or 0.56 Å as a root mean square. Their paths' values are printed only for comparison, since a real crystal may well not switch by so long a route.", "A far one, in space group P2_12_12, lies 340 meV per atom above the crystal. Its unrelaxed path's barrier is 340 meV per atom, and it carries 72.5 μC/cm².", "A far one, in space group P2_12_12, lies 69.3 meV per atom above the crystal. Its unrelaxed path's barrier is 376 meV per atom, and it carries 49.9 μC/cm²."]}, "run_times": {"this_property": ["r²SCAN+rVV10 relaxation, 5 runs (14 atoms): from 5 s (24 k-points, 2 steps) to 23 s (36 k-points, 12 steps) on 16 vCPUs (AMD EPYC), summing to 63 s.", "r²SCAN+rVV10 single point (14 atoms, 120 k-points): 7 s on 16 vCPUs (AMD EPYC).", "r²SCAN+rVV10 single point, 2 runs (14 atoms, 96 k-points): 54 to 55 s each on 4 vCPUs (AMD EPYC).", "r²SCAN+rVV10 single point with band energies, 5 runs (14 atoms): from 7 s (30 k-points, bands at 22 k-points) to 19 s (72 k-points, bands at 94 k-points) on 16 vCPUs (AMD EPYC), summing to 66 s.", "r²SCAN+rVV10 single point with band energies (14 atoms, 24 k-points, bands at 4 k-points): 14 s on 4 vCPUs (AMD EPYC).", "r²SCAN+rVV10 single point with Berry-phase polarisation, 17 runs (14 atoms): from 30 s (100 k-points) to 99 s (180 k-points) on 16 vCPUs (AMD EPYC), summing to 17 min.", "r²SCAN+rVV10 single point with Berry-phase polarisation, 10 runs (14 atoms, 48 k-points): 74 s to 1.7 min each on 4 vCPUs (AMD EPYC), summing to 15 min.", "The learned potential PET-OMat, screening of polarisation-switching paths (14 atoms, 6 paths): 28 s on 4 vCPUs (Intel Xeon).", "Together these used 6.2 vCPU-hours."]}}